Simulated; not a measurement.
{"formula": "Cs2CeI4Cl2", "space_group": "C2/m", "property": "band gap", "method": {"name": "HSE06, without phonons or spin–orbit coupling, but for the values that name the coupling", "program": "dft", "known_error": "In our three tests on gaps that end in an empty f level, HSE06 without spin–orbit coupling lay 0 to 1.1 eV above the measured optical gap."}, "notes": ["HSE06's band edges were sought on its k-mesh, at points where the ground state's bands lie at or near their edges, and where its own levels pointed to a narrower gap. So a place that symmetry doesn't fix is usually taken from those bands, and is only rough.", "The change that spin–orbit coupling makes to the gap is from HSE06 made self-consistent with it.", "Coordinates of k are in the reciprocal axes of the conventional cell."], "structure": {"cell": {"a": 13.465, "b": 8.322, "c": 6.696, "beta": 98.13}, "sites": [["Cs", "4i", 0.3408, 0, 0.7054], ["Ce", "2a", 0, 0, 0], ["I", "8j", 0.1031, 0.2571, 0.7839], ["Cl", "4i", 0.1507, 0, 0.288]], "relaxed_in": "r²SCAN+rVV10", "starting_structure": "a calculated one, made by putting other elements into a structure from the Materials Project or the Crystallography Open Database and relaxing it with the learned potential PET-OMat"}, "values": {"band_gap_eV": 1.86, "gap_type": "indirect", "valence_top_at": "Γ", "conduction_bottom_at": "zone-boundary point k = (0.5, 0.5, 0)", "least_direct_gap_eV": 1.98, "least_direct_gap_at": "near k = (0.02, 0, 0.3)", "band_gap_with_spin_orbit_eV": 1.65, "least_direct_gap_with_spin_orbit_eV": 1.76}, "ground_state": {"method": "r²SCAN+rVV10", "program": "dft", "energy_above_hull_meV_per_atom": 37, "band_gap_eV": 0.97, "band_gap_with_spin_orbit_eV": 0.86, "magnetic_order": "none"}, "run_times": {"this_property": ["HSE06 single point with band energies, 2 runs (9 atoms): 52 s (12 k-points, bands at 2 k-points) and 3.9 min (50 k-points, bands at 5 k-points) on 16 vCPUs.", "HSE06+SOC single point with band energies (9 atoms, 12 k-points, bands at 2 k-points): 5.1 min on 16 vCPUs (AMD EPYC).", "Together these used 2.6 vCPU-hours."]}}